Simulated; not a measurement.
{"title": "Selective deposition: binding and first reactions of BuCCH [1-hexyne] on amorphous SiO₂ with 4.1 OH per nm²", "notation": "A star marks what is bound to the surface. ·H marks a molecule or ligand that has taken up a hydrogen.", "series": [{"series": "Selective deposition: BuCCH [1-hexyne] on each surface", "what_changes": "the surface"}, {"series": "Selective deposition: each inhibitor on amorphous SiO₂ with 4.1 OH per nm²", "what_changes": "the inhibitor"}], "method": {"slab": "The slab was cut from a glass that the learned potential PET-MAD-S 1.6 quenched from the melt, and that r²SCAN+rVV10 relaxed to zero stress. Its lower part is held, and the cut bonds there are capped with H or OH. That potential chose which silanols to condense, and annealed the top, and r²SCAN+rVV10 then chose among several forms. For this record DFT relaxed all but the 34 held atoms of the slab's 101 (Si₂₉H₁₂O₆₀), in a periodic cell of 12.05 by 12.04 Å at 91° (1.45 nm²) that is 32.5 Å high.", "dft": "Plane-wave PAW DFT, with a cutoff of 540 eV (around which the plane waves fade out), the Γ point alone, Gaussian smearing of 0.01 eV and a dipole correction. Each gas is one molecule in a box, at the same cutoff. Structures were converged on r²SCAN+rVV10's own forces, to 0.03 eV/Å unless a doubt says otherwise, by our optimiser, in which a learned potential only chooses the next point. Each energy is then a single point with a search for lower electronic states, magnetic ones included. The values in HSE06-D3(BJ), optB88-vdW, rev-vdW-DF2 and ωB97M-V are such single points on r²SCAN+rVV10's structures, and not those methods' own minima or saddles.", "search_for_poses": "Poses of the whole molecule were proposed by the learned potential PET-MAD-S 1.6.0 and another learned potential, from 240 starts and by brief heating. DFT relaxed 7 of the lowest. The bound state is the lowest that stayed whole, of those and of the reactions' own starts, and a lower one may exist.", "search_for_reactions": "The sorts of reaction were chosen by rule, from the molecule's groups and the face's sites. Each was searched with the potential PET-MAD (PET-MAD-S 1.6, learned from r²SCAN without spin), with D3(BJ) added, from many docked starts at a few sites of each kind and from the lowest poses, by climbing from half-made bonds and by driving them. A second search with a learned potential proposed further paths. DFT followed the likeliest paths of the likeliest sorts, going by their tops and by how firmly their products are held. A product is its own path's, and a lower one may lie at another site. A saddle has a negative curvature in DFT, and was followed down on both sides. No barrier was searched for between the gas, the bound state and a path's own start. A lower path, or another reaction altogether, may exist.", "warnings": "The optimiser's points go through the program's interface for dynamics, which can warn of a trajectory's energy whenever the search jumps to an unrelated structure. A real change of electronic state at a given structure shows against its single point, and is then listed as a doubt.", "states": "All of these are r²SCAN+rVV10's, unless a key names another method. An atom's number is its place in the cell, and a bonded neighbour is any atom within about 1.3 times the sum of the covalent radii, which at a saddle can be a mere contact. Energies count from the surface before the step, with any arriving gas far away. An imaginary wavenumber is from DFT's curvature along a direction that the optimiser's model gave, so its size is a lower limit. A slab's gap and edges are those of the whole thin slab at its k-points, surface states and underside included, so they aren't the material's own. Where a molecule has no bound empty level, its LUMO is a state of its box. The dipole is the whole cell's, and is positive where its positive end is on top. Lists of vibrations hold the other atoms still, and so can give a smaller imaginary one. Positions are those of the molecule and the atoms that hold it, with the vacuum along +z."}, "known_errors": ["This method's transition states missed our check against measurements: r²SCAN+rVV10 put 18 of 19, mostly of small molecules on silicon and metals, lower against the gas than experiments do, and was off by 0.38 eV on average (76% of their mean size, or 3.7 decades in a rate at 250 °C), and rev-vdW-DF2 by 0.30 eV (59%). A second check judged r²SCAN+rVV10's mean errors by pass marks that we fixed beforehand. Its measurements are mostly of small molecules, and its desorptions mostly of weakly bound ones, near 200 K. The 55 free-energy barriers to desorption from metals were 22% off, mostly too high, which passes, but is no better than guessing one value for all (rev-vdW-DF2 was 30% off, mostly too low, and misses). Without Au and Ag r²SCAN+rVV10's error is 32%, which would miss. The 31 on bare oxides and graphite were 18% off, which passes (rev-vdW-DF2 was 29% off, and misses). The 20 prefactors of desorption were 1.5 decades off, mostly too high, which only just passes, but is no better than guessing one value for all. The 16 free-energy barriers to a first reaction on metals were 26% off, mostly too low, which misses (rev-vdW-DF2 was 26% off, mostly too low, and misses). The 14 free-energy barriers to a layer's decomposition on metals were 51% off, mostly too high, which misses, and is no better than guessing one value for all (rev-vdW-DF2 was 50% off, and misses). The worst was four times too high, in a perfect layer that left its fragments no free site, and 3 more layers gave no value. The 10 chances that a precursor reacts at a collision were 4.2 decades off, too high in 8, which misses, and is no better than guessing one value for all (rev-vdW-DF2 was 4.0 decades off, too high in 8, and misses). About half of those references are our estimates from the dose that saturates a face, whereas the calculation is for its best site. The 12 chances that H₂ or CH₄ reacts at a collision with a metal were 1.6 decades off, too high in 12, which passes (rev-vdW-DF2 was 1.0 decades off, too high in 10, and passes). The 43 full layers' densities were 27% off, which misses. On metals the outcome was right for 42 of 43 molecules that react on heating, and 18 of 27 that leave whole, which misses. Another 5 of its slowest cases hadn't ended. No rate was checked for a precursor of Mo, Ru or Hf, on a native oxide, or for any precursor on a layer.", "In r²SCAN+rVV10, 39 bound states moved by 0.02 eV on average (1% of the binding), and by 0.2 eV at most. The tops of 34 fastest reactions moved by 0.11 eV (11% of the barrier): four were lower by 0.1 to 0.5 eV, and three were higher, the worst by 0.8 and 1.2 eV. Once a slower reaction's top fell by 0.5 eV, which made it the fastest. Both searches share their potentials and their rules for sites, so they can miss the same path.", "Outside the rates, energies are electronic ones, extrapolated to no smearing, with no zero-point, thermal or entropy terms and no spin–orbit coupling. They hold for this slab and coverage, and the slab's size wasn't varied for this case.", "The face is one ideal slab, without steps, defects or impurities other than any that its description names, and it carries one such molecule in each cell.", "These are calculated steps on ideal slabs, and no forecast of whether or where a film grows, even where the methods agree. A rule that we built on such steps called 22 of 50 published cases of selective deposition rightly (44%), where always saying “no selectivity” gets 25.", "The SiO₂ slab isn't in its lowest form. The values here count from the slab as it was prepared, unless they say otherwise."], "doubts": ["This is one patch of 1.5 nm² of one glass, whose sites differ from each other and from other patches'. It has strained small rings, and hollows about 5 Å deep."], "binding": {"value": {"quantity": "adsorption energy, which is negative where it binds. With its sign turned it's the barrier to desorption, if none lies in the way of adsorption", "eV": {"r²SCAN+rVV10": -0.96, "HSE06-D3(BJ)": -1.02, "optB88-vdW": -1.14, "rev-vdW-DF2": -0.89, "ωB97M-V": -0.97}, "agreement": "The slab's 5 methods with dispersion agree on the sign, and span 0.25 eV, or 26% of r²SCAN+rVV10's value."}, "relaxed_poses_above_the_lowest_in_r²SCAN+rVV10_eV": "0.00 (it reacted), 0.00, 0.00 (it reacted), 0.05, 0.06, 0.07, 0.18. These are the relaxations' own energies, before any search for a lower magnetic state.", "held_by": "no bond or hydrogen bond, going by distances", "shortest_distances_Å": {"its C to the face's H": 2.22}, "states": {"the surface alone": {"bonded_neighbours_Å": {"H93": "O92 0.96", "H101": "O100 0.96"}, "bader_charges_e": {"H93": 0.61, "H101": 0.62}, "gap_eV": {"r²SCAN+rVV10": 6.22, "HSE06-D3(BJ)": 7.34}, "band_edges_from_the_vacuum_eV": {"r²SCAN+rVV10": {"highest_filled": -8.15, "lowest_empty": -1.93}, "HSE06-D3(BJ)": {"highest_filled": -9.09, "lowest_empty": -1.75}}, "dipole_e_Å": -0.49}, "the free molecule": {"bonded_neighbours_Å": {"C102": "H108 1.06, C103 1.20", "C103": "C102 1.20, C104 1.45"}, "bader_charges_e": {"C102": 0.06, "C103": -0.44}, "homo_lumo_gap_eV": {"r²SCAN+rVV10": 6.46, "HSE06-D3(BJ)": 6.78}}, "the bound molecule": {"bonded_neighbours_Å": {"H93": "O92 0.97", "H101": "O100 0.97", "C102": "H108 1.06, C103 1.21", "C103": "C102 1.21, C104 1.45"}, "bader_charges_e": {"H93": 0.62, "H101": 0.63, "C102": 0.01, "C103": -0.44, "sum over the atoms from the gas": 0.07}, "gap_eV": {"r²SCAN+rVV10": 5.94, "HSE06-D3(BJ)": 6.79}, "dipole_e_Å": -0.43}}, "vibrations": {"method": "r²SCAN+rVV10, harmonic, with imaginary wavenumbers written as negative", "moving_atoms": "C6H10", "zero_point_energy_less_the_reactants_eV": 0.03, "wavenumbers_per_cm": [3448, 3113, 3094, 3066, 3047, 3035, 3024, 3016, 3009, 2999, 2177, 1504, 1493, 1482, 1470, 1453, 1400, 1379, 1340, 1328, 1304, 1263, 1231, 1126, 1124, 1066, 1022, 949, 929, 916, 784, 727, 663, 649, 535, 396, 366, 289, 259, 156, 140, 131, 112, 99, 77, 69, 55, 47]}, "positions_Å": "O92 -0.75 0.68 15.75; H93 -0.62 1.47 16.29; O100 -1.00 5.36 15.87; H101 -0.29 4.79 16.21; C102 0.02 3.16 17.67; C103 0.93 2.96 16.90; C104 2.03 2.76 15.98; C105 2.87 4.03 15.79; C106 4.07 3.79 14.89; C107 4.87 5.06 14.65; H108 -0.76 3.32 18.38; H109 1.65 2.42 15.02; H110 2.67 1.96 16.37; H111 2.24 4.82 15.37; H112 3.20 4.40 16.77; H113 3.74 3.37 13.94; H114 4.71 3.03 15.36; H115 5.72 4.87 14.00; H116 5.25 5.47 15.59; H117 4.25 5.83 14.19"}, "reactions": [{"sort": "addition of the face's O–H across its C≡C bond", "equation": "O–H* + BuCCH → O–(BuCCH·H)*", "reacting_bonds": {"where_the_path's_search_began": "at an OH bonded to one Si, with the proton of a neighbour, an OH bonded to one Si", "bonds_to_form": ["H97–C102", "C103–O98"], "bonds_to_break": ["O96–H97"], "pairs_that_the_search_drew_together": ["H99–O96"], "bonds_free_to_break_or_stay": ["O98–H99"]}, "outcome": "One saddle was found on the path. The product has a lower form, which a learned potential found and DFT relaxed, and the way to it wasn't calculated. The reaction energy is that form's.", "values": [{"quantity": "barrier, from the bound molecule to the highest saddle", "eV": {"r²SCAN+rVV10": 1.51, "HSE06-D3(BJ)": 1.74, "optB88-vdW": 1.45, "rev-vdW-DF2": 1.4, "ωB97M-V": 1.86}, "agreement": "The slab's 5 methods with dispersion span 0.46 eV, or 30% of r²SCAN+rVV10's value."}, {"quantity": "energy of the highest saddle, from the reactants apart", "eV": {"r²SCAN+rVV10": 0.55, "HSE06-D3(BJ)": 0.72, "optB88-vdW": 0.31, "rev-vdW-DF2": 0.51, "ωB97M-V": 0.89}, "agreement": "The slab's 5 methods with dispersion agree on the sign, and span 0.58 eV, or 105% of r²SCAN+rVV10's value."}, {"quantity": "reaction energy with all the products on the surface, from the reactants apart", "eV": {"r²SCAN+rVV10": -1.7, "HSE06-D3(BJ)": -1.8, "optB88-vdW": -1.79, "rev-vdW-DF2": -1.63, "ωB97M-V": -1.64}, "agreement": "The slab's 5 methods with dispersion agree on the sign, and span 0.17 eV, or 10% of r²SCAN+rVV10's value."}], "states": [{"state": "the path's start", "is": "a minimum", "energy_eV": -0.52, "lengths_Å": {"H97–C102": 2.06, "C103–O98": 3.5, "O96–H97": 0.99, "H99–O96": 1.66, "O98–H99": 0.98}, "bonded_neighbours_Å": {"O96": "H97 0.99, Si72 1.64", "H97": "O96 0.99", "O98": "H99 0.98, Si74 1.60", "H99": "O98 0.98", "C102": "H108 1.06, C103 1.21", "C103": "C102 1.21, C104 1.45"}, "bader_charges_e": {"O96": -1.47, "H97": 0.62, "O98": -1.5, "H99": 0.66, "C102": 0.04, "C103": -0.45, "sum over the atoms from the gas": 0.06}, "gap_eV": {"r²SCAN+rVV10": 5.25, "HSE06-D3(BJ)": 6.07}, "dipole_e_Å": -0.33}, {"state": "the saddle", "is": "a saddle", "energy_eV": 0.55, "lengths_Å": {"H97–C102": 1.16, "C103–O98": 2.35, "O96–H97": 1.58, "H99–O96": 1.41, "O98–H99": 1.05}, "angles_deg": {"O96–H97–C102": 162, "H99–O98–C103": 93}, "imaginary_wavenumber_per_cm": 270, "bonded_neighbours_Å": {"O96": "Si72 1.60", "H97": "C102 1.16", "O98": "H99 1.05, Si74 1.60", "H99": "O98 1.05", "C102": "H108 1.08, H97 1.16, C103 1.26", "C103": "C102 1.26, C104 1.43"}, "bader_charges_e": {"O96": -1.5, "H97": 0.35, "O98": -1.48, "H99": 0.67, "C102": 0.21, "C103": -0.42, "sum over the atoms from the gas": 0.4}, "gap_eV": {"r²SCAN+rVV10": 3.57, "HSE06-D3(BJ)": 4.63}, "dipole_e_Å": 0.0}, {"state": "the path's end", "is": "a minimum", "energy_eV": -1.56, "lengths_Å": {"H97–C102": 1.08, "C103–O98": 1.4, "O96–H97": 2.82, "H99–O96": 0.97, "O98–H99": 1.7}, "bonded_neighbours_Å": {"O96": "H99 0.97, Si72 1.62", "H97": "C102 1.08", "O98": "C103 1.40, Si74 1.62", "H99": "O96 0.97", "C102": "H108 1.08, H97 1.08, C103 1.33", "C103": "C102 1.33, C104 1.49, O98 1.40"}, "bader_charges_e": {"O96": -1.5, "H97": 0.04, "O98": -1.45, "H99": 0.66, "C102": 0.02, "C103": 0.41, "sum over the atoms from the gas": 0.61}, "gap_eV": {"r²SCAN+rVV10": 4.48, "HSE06-D3(BJ)": 5.29}, "dipole_e_Å": -0.45}, {"state": "the settled product", "bonded_neighbours_Å": {"O96": "H99 0.97, Si72 1.61", "H97": "C102 1.08", "O98": "C103 1.40, Si74 1.63", "H99": "O96 0.97", "C102": "H108 1.08, H97 1.08, C103 1.33", "C103": "C102 1.33, C104 1.49, O98 1.40"}, "bader_charges_e": {"O96": -1.5, "H97": 0.04, "O98": -1.44, "H99": 0.66, "C102": 0.01, "C103": 0.41}, "gap_eV": {"r²SCAN+rVV10": 4.77, "HSE06-D3(BJ)": 5.58}, "dipole_e_Å": -0.38}], "vibrations_at_its_top": {"method": "r²SCAN+rVV10, harmonic, with imaginary wavenumbers written as negative", "moving_atoms": "C6H12O2", "zero_point_energy_less_the_reactants_eV": -0.09, "wavenumbers_per_cm": [3193, 3119, 3091, 3083, 3062, 3052, 3034, 3016, 2993, 2962, 2323, 1963, 1893, 1506, 1492, 1476, 1472, 1433, 1402, 1378, 1362, 1359, 1324, 1294, 1261, 1236, 1201, 1108, 1092, 1080, 1078, 988, 965, 919, 911, 867, 829, 806, 776, 772, 690, 545, 516, 426, 391, 351, 331, 310, 301, 278, 229, 226, 166, 145, 123, 84, 50, 45, 36, -249]}, "positions_Å": {"the saddle": "Si72 8.23 6.42 14.75; Si74 7.43 1.89 14.83; O96 8.35 5.14 15.71; H97 7.10 5.24 16.67; O98 7.40 2.91 16.06; H99 7.86 3.83 15.85; C102 6.05 5.07 17.15; C103 5.52 3.93 17.05; C104 4.72 2.75 17.02; C105 3.82 2.57 15.78; C106 2.47 3.27 15.93; C107 2.56 4.77 16.13; H108 5.57 5.95 17.56; H109 4.11 2.80 17.94; H110 5.38 1.89 17.17; H111 4.34 2.94 14.90; H112 3.67 1.50 15.63; H113 1.92 2.82 16.76; H114 1.88 3.06 15.03; H115 3.13 5.25 15.33; H116 3.05 5.02 17.08; H117 1.57 5.22 16.16", "the settled product": "Si72 8.26 6.37 14.71; Si74 7.38 1.84 14.83; O96 8.52 5.01 15.55; H97 7.86 1.14 17.94; O98 7.14 2.84 16.09; H99 7.83 4.36 15.79; C102 6.91 1.63 18.11; C103 6.42 2.51 17.25; C104 5.14 3.26 17.33; C105 4.17 2.94 16.18; C106 2.81 3.61 16.33; C107 2.87 5.13 16.33; H108 6.35 1.38 19.00; H109 5.36 4.34 17.33; H110 4.66 3.03 18.29; H111 4.63 3.26 15.23; H112 4.05 1.86 16.12; H113 2.33 3.26 17.25; H114 2.17 3.28 15.51; H115 3.36 5.51 15.43; H116 3.42 5.52 17.20; H117 1.86 5.56 16.37"}}, {"sort": "scission of its C–H bond", "equation": "BuCCH → C₆H₉* + H*, by C–H scission, opening one of the face's Si–O bonds", "reacting_bonds": {"where_the_path's_search_began": "at a C bonded to one C and one H, with the molecule's H brought to an O atom bonded to two Si, and its C to a Si atom bonded to four O, across the bond between those", "bonds_to_form": ["H108–O89", "C102–Si62"], "bonds_to_break": ["C102–H108", "O89–Si62"]}, "outcome": "One saddle was found on the path. The product has a lower form, which a learned potential found and DFT relaxed, and the way to it wasn't calculated. The reaction energy is that form's.", "doubts": ["Some of these results are doubtful; see the notes after them."], "values": [{"quantity": "barrier, from the bound molecule to the highest saddle", "eV": {"r²SCAN+rVV10": 2.18, "HSE06-D3(BJ)": 2.26, "optB88-vdW": 2.26, "rev-vdW-DF2": 2.17, "ωB97M-V": 2.46}, "agreement": "The slab's 5 methods with dispersion span 0.29 eV, or 13% of r²SCAN+rVV10's value."}, {"quantity": "energy of the highest saddle, from the reactants apart", "eV": {"r²SCAN+rVV10": 1.22, "HSE06-D3(BJ)": 1.23, "optB88-vdW": 1.12, "rev-vdW-DF2": 1.28, "ωB97M-V": 1.49}, "agreement": "The slab's 5 methods with dispersion agree on the sign, and span 0.37 eV, or 30% of r²SCAN+rVV10's value."}, {"quantity": "reaction energy with all the products on the surface, from the reactants apart", "eV": {"r²SCAN+rVV10": -0.35, "HSE06-D3(BJ)": -0.42, "optB88-vdW": -0.35, "rev-vdW-DF2": -0.17, "ωB97M-V": -0.33}, "agreement": "The slab's 5 methods with dispersion agree on the sign, and span 0.25 eV, or 71% of r²SCAN+rVV10's value."}], "notes": ["Where two minima follow each other on the path, the saddle between them wasn't located. They can differ in conformation or in bonding."], "states": [{"state": "the saddle", "is": "a saddle", "energy_eV": 1.22, "lengths_Å": {"H108–O89": 1.33, "C102–Si62": 1.94, "C102–H108": 1.26, "O89–Si62": 1.9}, "angles_deg": {"C102–H108–O89": 134, "Si62–O89–H108": 74, "H108–C102–Si62": 73, "O89–Si62–C102": 77}, "imaginary_wavenumber_per_cm": 933, "bonded_neighbours_Å": {"Si62": "O68 1.64, O49 1.65, O56 1.66, O89 1.90, C102 1.94", "O89": "Si75 1.61, Si62 1.90", "C102": "C103 1.23, H108 1.26, Si62 1.94", "H108": "C102 1.26"}, "bader_charges_e": {"Si62": 3.31, "O89": -1.55, "C102": -0.31, "H108": 0.45, "sum over the atoms from the gas": -0.05}, "gap_eV": {"r²SCAN+rVV10": 4.68, "HSE06-D3(BJ)": 5.69}, "dipole_e_Å": -0.02}, {"state": "the settled product", "bonded_neighbours_Å": {"Si62": "O56 1.60, O68 1.62, O49 1.65, C102 1.78", "O89": "H108 0.97, Si75 1.61", "C102": "C103 1.21, Si62 1.78", "H108": "O89 0.97"}, "bader_charges_e": {"Si62": 3.29, "O89": -1.52, "C102": -0.48, "H108": 0.67}, "gap_eV": {"r²SCAN+rVV10": 5.59, "HSE06-D3(BJ)": 6.35}, "dipole_e_Å": -0.28}], "notes_on_the_results": {"doubts": ["Intermediate 1 lies 1.09 eV above the path's start. No path up to it was converged, so a higher saddle may lie there."]}}, {"sort": "a reaction in which the face's Si–O bond parts", "equation": "BuCCH → C₆H₁₀(HO)*, with what it took from the face in brackets", "reacting_bonds": {"where_the_path's_search_began": "as in a pose that reacted while it was relaxed", "bonds_to_form": ["C102–Si79", "C103–O100"], "bonds_to_break": ["Si79–O100"]}, "outcome": "One saddle was found on the path. DFT relaxed another start to a lower form of the product than the path's end, and that gives the reaction energy. No way to it was joined.", "values": [{"quantity": "barrier, from the bound molecule to the highest saddle", "eV": {"r²SCAN+rVV10": 2.42, "HSE06-D3(BJ)": 2.54, "optB88-vdW": 2.4, "rev-vdW-DF2": 2.31, "ωB97M-V": 2.58}, "agreement": "The slab's 5 methods with dispersion span 0.27 eV, or 11% of r²SCAN+rVV10's value."}, {"quantity": "energy of the highest saddle, from the reactants apart", "eV": {"r²SCAN+rVV10": 1.46, "HSE06-D3(BJ)": 1.52, "optB88-vdW": 1.26, "rev-vdW-DF2": 1.42, "ωB97M-V": 1.61}, "agreement": "The slab's 5 methods with dispersion agree on the sign, and span 0.35 eV, or 24% of r²SCAN+rVV10's value."}, {"quantity": "reaction energy with all the products on the surface, from the reactants apart", "eV": {"r²SCAN+rVV10": -0.96, "HSE06-D3(BJ)": -1.07, "optB88-vdW": -1.04, "rev-vdW-DF2": -0.9, "ωB97M-V": -0.81}, "agreement": "The slab's 5 methods with dispersion agree on the sign, and span 0.26 eV, or 27% of r²SCAN+rVV10's value."}], "notes": ["Where two minima follow each other on the path, the saddle between them wasn't located. They can differ in conformation or in bonding."], "states": [{"state": "the saddle", "is": "a saddle", "energy_eV": 1.46, "lengths_Å": {"C102–Si79": 2.08, "C103–O100": 2.06, "Si79–O100": 1.75}, "angles_deg": {"O100–Si79–C102": 80, "Si79–O100–C103": 85}, "imaginary_wavenumber_per_cm": 357, "bonded_neighbours_Å": {"Si79": "O70 1.64, O80 1.69, O68 1.73, O100 1.75, C102 2.08", "O100": "H101 0.97, Si79 1.75", "C102": "H108 1.08, C103 1.26, Si79 2.08", "C103": "C102 1.26, C104 1.45"}, "bader_charges_e": {"Si79": 3.29, "O100": -1.33, "C102": -0.09, "C103": -0.42, "sum over the atoms from the gas": -0.03}, "gap_eV": {"r²SCAN+rVV10": 4.44, "HSE06-D3(BJ)": 5.51}, "dipole_e_Å": -0.06}, {"state": "the products together on the surface", "bonded_neighbours_Å": {"Si79": "O70 1.61, O80 1.65, O68 1.67, C102 1.82", "O100": "H101 0.98, C103 1.36", "C102": "H108 1.09, C103 1.34, Si79 1.82", "C103": "C102 1.34, C104 1.51, O100 1.36"}, "bader_charges_e": {"Si79": 3.25, "O100": -1.22, "C102": -0.79, "C103": 0.5}, "gap_eV": {"r²SCAN+rVV10": 4.65, "HSE06-D3(BJ)": 5.44}, "dipole_e_Å": -0.39}]}], "other_sorts_that_were_searched": [{"sort": "condensation of its C–H with the face's O–H group", "equation": "OH* + BuCCH → C₆H₉* + H₂O", "outcome": "The potential ranked it behind those above, so DFT didn't follow it."}], "rates": {"about": "Rates are by transition-state theory, from each named method's energies on r²SCAN+rVV10's structures, with a value for each temperature. The spread is the range of the methods' logarithms. rev-vdW-DF2 and optB88-vdW are close kin, so their agreement shows little. Gases are ideal, with their translation, rigid rotation, symmetry number and spin. Calculated vibrations are r²SCAN+rVV10's harmonic ones, of the whole molecule and of the surface's light atoms that it engages. A small imaginary one counts as real, and any under 50 cm⁻¹ is raised to that. Estimated vibrations come from a rule of ours, which turns a gas's rigid motions into soft vibrations and is fitted to calculated ones, so their prefactors are only typical ones. On 919 calculated states, most of them outside that fit, it misses the free energy's thermal part by 12% on average (about 13-fold in a rate at 280 °C), and by far more with bulky ligands, so it's shifted to match a like calculated state where there is one. Every site is taken to cover 0.2 nm², to match the calculated one, to ignore its neighbours and to trap each molecule that strikes it while it's empty. Desorption follows from that by detailed balance. “At once” marks a constant over kT/h, about 10¹³ s⁻¹, where this theory fails and no spread is given. A reaction's rate is how fast an unreacted site is converted for good, if that were its only reaction. A product can fall back until its by-product leaves, or until a further step uses it up, which is assumed to take a second. Only the time that a site spends unreacted is counted, so a rate can exceed that step's. The rate includes the wait for a molecule, so it can't exceed the collisions, and methods that all reach that limit may still differ on the barrier. Tunnelling, other conformers and a weakly bound molecule's free gliding are left out, so the spread isn't the whole error. These are single steps on an ideal face, and not rates of growth.", "celsius": [150, 250, 350, 450], "gas_pressure_Pa": 10, "log10_collisions_with_a_site_per_second": [4.5, 4.4, 4.4, 4.3], "the_whole_molecule": {"vibrations": "calculated", "entropy_of_adsorption_J_per_mol_K_at_250_C_and_1_bar": -173, "desorption": {"log10_prefactor_per_second_at_250_C": 17.2, "arrhenius_activation_energy_eV_at_250_C": {"r²SCAN+rVV10": 0.84, "rev-vdW-DF2": 0.77, "optB88-vdW": 1.03, "HSE06-D3(BJ)": 0.91, "ωB97M-V": 0.86}, "log10_rate_constant_per_second": {"r²SCAN+rVV10": [7.2, 9.1, 10.4, 11.3], "rev-vdW-DF2": [8.0, 9.8, 11.0, 11.8], "optB88-vdW": [5.0, 7.3, 8.9, 10.0], "HSE06-D3(BJ)": [6.4, 8.5, 9.9, 10.9], "ωB97M-V": [7.0, 9.0, 10.3, 11.2], "spread": [3.0, 2.5, 2.1, 1.8]}}, "log10_share_of_sites_taken_if_it_did_not_react": {"r²SCAN+rVV10": [-2.7, -4.7, -6.0, -7.0], "rev-vdW-DF2": [-3.6, -5.4, -6.6, -7.5], "optB88-vdW": [-0.6, -2.9, -4.5, -5.7], "HSE06-D3(BJ)": [-1.9, -4.1, -5.5, -6.5], "ωB97M-V": [-2.6, -4.6, -5.9, -6.9], "spread": [3.0, 2.5, 2.1, 1.8]}}, "reactions": [{"equation": "O–H* + BuCCH → O–(BuCCH·H)*", "vibrations": "calculated", "over_its_transition_state_from_the_bound_molecule": {"log10_prefactor_per_second_at_250_C": 11.5, "arrhenius_activation_energy_eV_at_250_C": {"r²SCAN+rVV10": 1.35, "rev-vdW-DF2": 1.25, "optB88-vdW": 1.3, "HSE06-D3(BJ)": 1.59, "ωB97M-V": 1.71}, "log10_rate_constant_per_second": {"r²SCAN+rVV10": [-4.6, -1.5, 0.6, 2.1], "rev-vdW-DF2": [-3.3, -0.5, 1.5, 2.9], "optB88-vdW": [-4.0, -1.0, 1.0, 2.5], "HSE06-D3(BJ)": [-7.4, -3.8, -1.3, 0.5], "ωB97M-V": [-8.8, -4.9, -2.3, -0.4], "spread": [5.5, 4.4, 3.8, 3.3]}}, "log10_reverse_rate_constant_per_second": {"r²SCAN+rVV10": [-12.0, -7.3, -4.0, -1.7], "rev-vdW-DF2": [-10.7, -6.2, -3.1, -0.9], "optB88-vdW": [-10.3, -5.8, -2.8, -0.7], "HSE06-D3(BJ)": [-15.1, -9.8, -6.1, -3.5], "ωB97M-V": [-15.3, -9.9, -6.3, -3.6], "spread": [5.0, 4.1, 3.5, 2.9]}, "log10_chance_that_a_colliding_molecule_reacts_before_it_leaves": {"r²SCAN+rVV10": [-11.8, -10.6, -9.8, -9.2], "rev-vdW-DF2": [-11.3, -10.2, -9.5, -9.0], "optB88-vdW": [-8.9, -8.3, -7.9, -7.6], "HSE06-D3(BJ)": [-13.8, -12.2, -11.2, -10.4], "ωB97M-V": [-15.8, -13.9, -12.6, -11.6], "spread": [6.9, 5.6, 4.7, 4.0]}, "log10_rate_per_site_per_second_if_it_were_the_only_reaction": {"r²SCAN+rVV10": [-7.3, -6.2, -5.4, -4.9], "rev-vdW-DF2": [-6.9, -5.8, -5.1, -4.7], "optB88-vdW": [-4.6, -3.9, -3.5, -3.3], "HSE06-D3(BJ)": [-9.3, -7.8, -6.8, -6.1], "ωB97M-V": [-11.4, -9.5, -8.2, -7.3], "spread": [6.8, 5.6, 4.7, 4.0]}}, {"equation": "BuCCH → C₆H₉* + H*, by C–H scission, opening one of the face's Si–O bonds", "note": "By r²SCAN+rVV10 at 350 °C its product mostly falls back, so its rate rests on the assumed further step, and would be higher if that is quicker.", "vibrations": "calculated and estimated", "over_its_transition_state_from_the_bound_molecule": {"log10_prefactor_per_second_at_250_C": 11.5, "log10_rate_constant_per_second": {"r²SCAN+rVV10": [-11.9, -7.4, -4.4, -2.2], "rev-vdW-DF2": [-11.9, -7.4, -4.3, -2.1], "optB88-vdW": [-13.0, -8.3, -5.1, -2.8], "HSE06-D3(BJ)": [-12.9, -8.2, -5.0, -2.7], "ωB97M-V": [-15.3, -10.2, -6.7, -4.2], "spread": [3.4, 2.8, 2.4, 2.1]}}, "log10_rate_per_site_per_second_if_it_were_the_only_reaction": {"r²SCAN+rVV10": [-14.6, -12.4, -12.4, -12.6], "rev-vdW-DF2": [-15.4, -13.8, -13.9, -13.9], "optB88-vdW": [-13.6, -12.1, -12.4, -12.7], "HSE06-D3(BJ)": [-14.8, -12.3, -11.8, -12.2], "ωB97M-V": [-17.9, -14.8, -12.9, -12.8], "spread": [4.3, 2.7, 2.1, 1.7]}}, {"equation": "BuCCH → C₆H₁₀(HO)*, with what it took from the face in brackets", "vibrations": "calculated and estimated", "over_its_transition_state_from_the_bound_molecule": {"log10_prefactor_per_second_at_250_C": 11.5, "log10_rate_constant_per_second": {"r²SCAN+rVV10": [-15.4, -10.3, -6.8, -4.2], "rev-vdW-DF2": [-14.2, -9.3, -5.9, -3.5], "optB88-vdW": [-15.2, -10.1, -6.6, -4.1], "HSE06-D3(BJ)": [-16.9, -11.5, -7.8, -5.1], "ωB97M-V": [-17.4, -11.8, -8.1, -5.4], "spread": [3.2, 2.5, 2.2, 1.9]}}, "log10_rate_per_site_per_second_if_it_were_the_only_reaction": {"r²SCAN+rVV10": [-18.2, -15.0, -12.8, -11.2], "rev-vdW-DF2": [-17.7, -14.6, -12.5, -11.0], "optB88-vdW": [-15.8, -13.0, -11.2, -9.9], "HSE06-D3(BJ)": [-18.9, -15.6, -13.3, -11.6], "ωB97M-V": [-19.9, -16.4, -14.0, -12.3], "spread": [4.1, 3.4, 2.8, 2.4]}}]}, "run_times": ["placing of the adsorbate's starts, by geometry alone: 5 s on 4 vCPUs (Intel Xeon).", "relaxations with a learned potential, and not DFT, 2 runs (117 atoms): 1 to 47 s each on one shared H100.", "anneals by molecular dynamics, and relaxations with a learned potential, and not DFT, 4 runs (117 atoms): 29 to 64 s each on one shared H100.", "search for poses with the learned potential PET-MAD-S 1.6.0 and D3 (117 atoms): 1,263 s on 16 vCPUs (Intel Xeon).", "r²SCAN+rVV10 relaxation, with the learned potential PET-MAD choosing the steps, 16 runs (101 to 117 atoms): 36 to 152 s each on 16 vCPUs (AMD EPYC, Intel Xeon).", "r²SCAN+rVV10 single point, with a search for lower electronic states, 22 runs (101 to 117 atoms): 47 to 300 s each on 16 vCPUs (AMD EPYC, Intel Xeon).", "r²SCAN+rVV10 relaxation of a molecule in the DFT code, with the learned potential PET-MAD choosing the steps (16 atoms): 23 s on 8 vCPUs (AMD EPYC).", "r²SCAN+rVV10 single point of a molecule in the DFT code, with a search for lower electronic states (16 atoms): 196 s on 8 vCPUs (Intel Xeon).", "search for the step's paths with the learned potential PET-MAD and D3(BJ), 3 runs (117 atoms): 3,172 to 4,196 s each on 32 vCPUs (AMD EPYC).", "first guesses at the step's saddles with the learned potential PET-MAD and D3(BJ), 3 runs (117 atoms): 302 to 388 s each on 16 vCPUs (AMD EPYC, Intel Xeon).", "searches for saddles and their ends with a learned potential, and not DFT, 9 runs (117 atoms): 43 to 338 s each on one shared H100.", "turning groups about their bonds, with no energies, 3 runs: 2 s each on 4 vCPUs (AMD EPYC, Intel Xeon).", "checks of the proposed structures with the learned potential PET-MAD and D3(BJ), 3 runs (117 atoms): 154 to 350 s each on 8 vCPUs (AMD EPYC).", "r²SCAN+rVV10 search for saddles and their ends in the DFT code, with the learned potential PET-MAD choosing the steps, 3 runs (117 atoms): 719 to 2,156 s each on 32 vCPUs (AMD EPYC, Intel Xeon).", "rev-vdW-DF2 single point, with a search for lower electronic states, 5 runs (101 to 117 atoms): 30 to 51 s each on 16 vCPUs (AMD EPYC).", "optB88-vdW single point, with a search for lower electronic states, 5 runs (101 to 117 atoms): 29 to 100 s each on 16 vCPUs (AMD EPYC, Intel Xeon).", "HSE06-D3(BJ) single point, with a search for lower electronic states, 2 runs (117 atoms): 16 to 20 s each on one H100.", "ωB97M-V single point, with a search for lower electronic states, 2 runs (117 atoms): 28 to 30 s each on one H100.", "rev-vdW-DF2 single point of a molecule in the DFT code, with a search for lower electronic states (16 atoms): 39 s on 8 vCPUs (Intel Xeon).", "optB88-vdW single point of a molecule in the DFT code, with a search for lower electronic states (16 atoms): 35 s on 8 vCPUs (Intel Xeon).", "HSE06-D3(BJ) single point of a molecule in the DFT code, with a search for lower electronic states (16 atoms): 118 s on 8 vCPUs (Intel Xeon).", "ωB97M-V single point of a molecule in the DFT code, with a search for lower electronic states (16 atoms): 143 s on 8 vCPUs (Intel Xeon).", "HSE06-D3(BJ) single point, with a search for lower electronic states (101 atoms): 13 s on one H200.", "ωB97M-V single point, with a search for lower electronic states (101 atoms): 31 s on one H200.", "rev-vdW-DF2 single points on 3 structures in the DFT code, with a search for lower electronic states, 3 runs (117 atoms): 113 to 371 s each on 16 vCPUs (AMD EPYC, Intel Xeon).", "optB88-vdW single points on 3 structures in the DFT code, with a search for lower electronic states, 3 runs (117 atoms): 195 to 489 s each on 16 vCPUs (Intel Xeon).", "HSE06-D3(BJ) single points on 3 structures in the DFT code, with a search for lower electronic states, 2 runs (117 atoms): 443 to 610 s each on 16 vCPUs (AMD EPYC).", "ωB97M-V single points on 3 structures in the DFT code, with a search for lower electronic states, 2 runs (117 atoms): 1,601 s each on 16 vCPUs (AMD EPYC).", "HSE06-D3(BJ) single points on 3 structures in the DFT code, with a search for lower electronic states (117 atoms): 53 s on one H100.", "ωB97M-V single points on 3 structures in the DFT code, with a search for lower electronic states (117 atoms): 107 s on one H100.", "r²SCAN+rVV10 force constants by finite differences in the DFT code, 13 runs (101 to 117 atoms): 190 to 1,935 s each on 16 vCPUs (AMD EPYC, Intel Xeon).", "r²SCAN+rVV10 force constants by finite differences in the DFT code (16 atoms): 620 s on 8 vCPUs (Intel Xeon).", "HSE06-D3(BJ) single point, with a search for lower electronic states, 2 runs (117 atoms): 182 to 577 s each on 16 vCPUs (AMD EPYC, Intel Xeon).", "ωB97M-V single point, with a search for lower electronic states, 2 runs (117 atoms): 568 to 970 s each on 16 vCPUs (AMD EPYC, Intel Xeon)."]}